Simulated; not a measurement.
{"formula": "C11H13NO3", "space_group": "P2_1", "property": "refractive index and optical absorption", "method": {"name": "r²SCAN+rVV10 by independent particles, moved to HSE06's gap, without excitons, local fields, phonons or spin–orbit coupling", "program": "dft", "known_error": "In our tests on three crystals of molecules or rare-gas atoms the refractive index was 6 to 9% too high, partly because their relaxed cells are denser than the measured ones."}, "notes": ["The onsets rest on HSE06's gap, which is too narrow in such crystals, and leave out excitons, which lower a real edge and so take back much of that error, or reverse it. In our two tests, that gap lay 0.3 and 0.4 eV above the measured edge of absorption.", "Coordinates of k are in the reciprocal axes of the conventional cell.", "The remaining notes are on the crystal's structure and ground state.", "In a crystal of molecules, the gap in r²SCAN+rVV10 was typically 35 to 45% narrower than by G₀W₀ in our tests."], "structure": {"cell": {"a": 5.472, "b": 7.65, "c": 12.255, "beta": 93.28}, "sites": [["C", "2a", 0.028, 0, 0.3262], ["C", "2a", 0.0417, 0.2029, 0.9421], ["C", "2a", 0.082, 0.217, 0.0548], ["C", "2a", 0.1746, 0.0584, 0.7157], ["C", "2a", 0.1827, 0.2482, 0.7507], ["C", "2a", 0.2113, 0.2719, 0.873], ["C", "2a", 0.2338, 0.1076, 0.3645], ["C", "2a", 0.2919, 0.2994, 0.0989], ["C", "2a", 0.3319, 0.3689, 0.458], ["C", "2a", 0.4179, 0.3583, 0.9175], ["C", "2a", 0.4587, 0.3712, 0.0302], ["H", "2a", 0.051, 0.6623, 0.8924], ["H", "2a", 0.0256, -0.0111, 0.7518], ["H", "2a", 0.1213, 0.6377, 0.0917], ["H", "2a", 0.1557, 0.5514, 0.6735], ["H", "2a", 0.1521, 0.0464, 0.6269], ["H", "2a", 0.2334, 0.4783, 0.4906], ["H", "2a", 0.3255, 0.3081, 0.1869], ["H", "2a", 0.3315, 0.3166, 0.7135], ["H", "2a", 0.3475, -0.0021, 0.7436], ["H", "2a", 0.4477, 0.3068, 0.5222], ["H", "2a", 0.3783, 0.9372, 0.9366], ["H", "2a", 0.444, 0.413, 0.3928], ["H", "2a", 0.4514, 0.9128, 0.1363], ["O", "2a", 0.1477, 0.2489, 0.4157], ["O", "2a", 0.2456, 0.7523, 0.2905], ["O", "2a", 0.4503, 0.0824, 0.3531], ["N", "2a", 0.0508, 0.8378, 0.2922]], "relaxed_in": "r²SCAN+rVV10", "starting_structure": "a measured one from the Crystallography Open Database"}, "values": {"refractive_index_at_long_wavelengths": 1.72, "electronic_permittivity": 2.96, "refractive_index_at_589_nm": 1.77, "refractive_index_at_589_nm_by_polarisation": {"at 26° from a": 1.75, "at 30° from c": 1.77, "along b": 1.8}, "birefringence_at_long_wavelengths": 0.022, "birefringence_at_589_nm": 0.054, "abbe_number": 18, "onset_of_direct_absorption_at_1_per_μm_eV": 3.93, "onset_above_band_gap_eV": 0.03, "onset_of_direct_absorption_at_10_per_μm_eV": 3.96, "direct_absorption_at_589_nm_per_μm": 0, "efficiency_of_an_ideal_solar_cell_0.5_μm_thick_by_direct_absorption_percent": 0.1}, "ground_state": {"method": "r²SCAN+rVV10", "program": "dft", "energy_above_hull_meV_per_atom": 257, "magnetic_order": "none"}, "notes_on_the_results": {"notes": ["Every transition is moved up by 0.78 eV, which makes the least direct gap 3.93 eV, as in HSE06. The band gap in HSE06 is 3.90 eV, and without phonons nothing is absorbed between the two.", "The transition across r²SCAN+rVV10's least direct gap, at a point near k = (0.43, 0, 0.01), is weak: its Kane energy 2|p|²/m is 0.07 eV, as a mean over polarisations. The first transition at that point whose mean Kane energy is 1 eV or more lies 1.72 eV higher. But absorption is strong just above that gap, so the transition across the least direct gap doesn't describe the edge.", "The polarisations' onsets lie close together: their spread, from where one reaches 1 per μm to where all do, is 0.01 eV.", "Up to 11 eV, the mean ε₂, smoothed by 0.1 eV, has peaks of 4.1 at 4.2 eV, 5.6 at 6.2 eV, 1.2 at 7.8 eV and 1.1 at 9.0 eV.", "The remaining notes are on the crystal's structure and ground state.", "Its volume ends 9% smaller than in the measured structure from which it began. The calculation leaves out thermal and zero-point expansion."]}, "run_times": {"this_property": ["HSE06 single point with band energies (56 atoms, 18 k-points, bands at 9 k-points): 42 s on 16 vCPUs (AMD EPYC).", "r²SCAN+rVV10 single point with independent-particle optics (56 atoms, 36 k-points, 18-point k-mesh for the optics, 209 bands, k·p interpolation between the k-points): 40 s on 16 vCPUs (AMD EPYC).", "r²SCAN+rVV10 single point with independent-particle optics (56 atoms, 36 k-points, 1 k-point for the optics, 77 empty bands): 53 s on 16 vCPUs (Intel Xeon).", "Together these used 36 vCPU-minutes."]}}